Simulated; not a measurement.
{"formula": "Ta2Ge", "space_group": "Pnma", "property": "optical response and colour of a metal", "method": {"name": "r²SCAN", "program": "dft", "known_error": "In our tests on 21 metals, its reflectance near 633 nm missed the measured one by 4 percentage points in the median, but by 19 to 28 in copper, TiN and AuAl₂, and in an earlier test by 38 in VN."}, "notes": ["The spectrum is that of independent particles, without local fields or spin–orbit coupling. The free electrons' damping isn't calculated, but taken as 0.1 eV. The transitions between bands are smeared by 0.1 eV, and their lifetimes, which would smooth peaks and dips, are left out.", "A reflectance is a flat surface's at normal incidence, and the colour is that of its mirror reflection in daylight. They and ε are means over polarisations. The film is free-standing and has that mean ε, and the sunlight is AM1.5G. The sphere is far smaller than the wavelength, and a value for a range is a mean over photon energy.", "The lowest plasmon is taken as the first energy at which ε₁ rises through zero with an ε₂ under 2, or under 5 if that zero is sharp. The strongest peak of energy loss can lie far higher. Over 8 eV ε₁ often grazes zero, so the plasmon can be many eV wide, and another zero could have counted. Its energy hasn't been tested against measurement."], "structure": {"cell": {"a": 6.804, "b": 3.522, "c": 8.443}, "sites": [["Ta", "4c", 0.0444, 0.25, 0.169], ["Ta", "4c", 0.1393, 0.25, 0.563], ["Ge", "4c", 0.2493, 0.25, 0.8584]], "relaxed_in": "r²SCAN", "starting_structure": "a calculated one from the Open Quantum Materials Database"}, "values": {"unscreened_plasma_energy_of_free_electrons_eV": 3.33, "least_unscreened_plasma_energy_over_polarisations_eV": 2.69, "polarisation_of_plasmon_and_onset": "along c", "lowest_plasmon_eV": 20.75, "interband_onset_eV": null, "reflectance_percent": {"450 nm": 49, "550 nm": 53, "633 nm": 55, "650 nm": 55}, "permittivity_at_633_nm": {"ε1": 3.2, "ε2": 24}, "interband_ε2": {"0.5 eV": 64, "0.75 eV": 46, "1 eV": 39, "1.25 eV": 33, "1.5 eV": 28, "2 eV": 24, "3 eV": 16, "5 eV": 13}, "colour_CIELAB": {"L*": 78, "a*": -1, "b*": 4, "C*": 4}, "sunlight_absorbed_by_an_opaque_piece_percent": 43, "daylight_through_a_10_nm_film_percent": 20, "width_of_hyperbolic_range_eV": 0.0, "absorption_of_a_small_sphere_in_water_um2_per_um3": {"400 to 700 nm": 13, "700 to 1350 nm": 4.3}, "mean_interband_ε2_from_800_to_2500_nm": 40}, "ground_state": {"method": "r²SCAN", "program": "dft", "energy_above_hull_meV_per_atom": 6, "magnetic_order": "none"}, "notes_on_the_results": {"notes": ["The free electrons' plasma energy is 3.33 eV (3.5 along a, 2.7 along b and 3.7 along c). The plasmon is given for light polarised along c, where the crystal conducts best. That polarisation's ε₁ first rises through zero at 0.73 eV, but with an ε₂ of 39 that is too damped to count as a plasmon. The lowest zero that is sharp, or has little loss, is the plasmon at 20.75 eV.", "For light polarised along c, the ε₂ of the transitions between bands is already over 1 at 0.3 eV, the lowest energy that is looked at, so no onset is given. A clear window, in which it stays under 1 just above the plasmon, is looked for only where the plasmon lies under 5 eV.", "At 633 nm, depending on the polarisation, it reflects 52% along a, 56% along b and 56% along c, a contrast of 4 points.", "The absorption of a small sphere of it in water has no strong, clear peak between 0.5 and 5 eV, but rises to 39 μm² per μm³ by 5 eV. The sphere's plasmon needs ε₁ near −3.5 and a small ε₂.", "From 5.71 eV to 7.46 eV, ε₁ is negative for one polarisation and positive for another, and that is the widest of several such stretches. But to count as hyperbolic it has to be larger in size than ε₂ in both, and no such range is 0.05 eV wide. Within that stretch it comes nearest at 6.60 eV, where ε is −1.4 + 7.8i along a, 0.11 + 8.4i along b and 1.4 + 8.0i along c."]}, "run_times": {"this_property": ["r²SCAN single point with independent-particle optics (12 atoms, 300 k-points, 101 empty bands): 35 min on 4 vCPUs (AMD EPYC)."]}}